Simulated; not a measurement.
{"formula": "CuHg2AlTe4", "space_group": "Pmn2_1", "property": "doping limits", "method": {"name": "r²SCAN+rVV10 supercells of the charged native defects, at one k-point, corrected for their size, and set against HSE06's band edges", "program": "VASP 6.6.1, with our DFT code for the band edges and the permittivity, and pydefect 0.10.1 for the correction", "known_error": "Where two crystals' limits differed by 0.75 eV or more, the one with the lower value had reached the higher measured carrier density in 26 of 26 p-type pairs, mostly against three oxides, and 36 of 47 n-type ones, and in wide gaps the limits can be too hopeful by 0.7 eV or more."}, "notes": ["The limits are from vacancies of Cu, Hg, Al and Te; interstitial Cu, Hg, Al and Te; the antisites Te on Cu, Te on Hg, Te on Al, Cu on Te, Hg on Te, Hg on Cu, Al on Te, Al on Cu, Al on Hg, Cu on Hg, Cu on Al and Hg on Al. Net charges are in brackets, with any spin. With its electrons paired, each is taken at its usual charges, or, if it has none, at growing charges of both signs, up to one that is too great for it, and beyond 4 only as far as its ions' full charges lead. Unpaired electrons are tried where one of those states has a level for them. A listed state needn't be the defect's stable one anywhere in the gap, and at a high charge may include carriers that the host traps beside it. The supercell has 48 atoms, and its images lie 10.6 Å apart. There, at one mean-value k-point, away from Γ, VASP relaxed 131 defect structures with PBEsol, and then, with r²SCAN+rVV10, each defect's best at each charge that it held. A relaxation stops, often at its first step in the second functional, once it is predicted to gain under 4 meV more in the first or 8 meV in the second, and that gain is counted. One that runs out of steps may have up to 50 meV left. The size correction (after Kumagai and Oba) uses a static permittivity of 13.6 to 15.5 by axis, from our DFT code's perturbation theory with r²SCAN. That functional gives this crystal a direct gap of only 0.54 eV, so the permittivity is a rough one, from a coarse k-mesh that avoids the points of high symmetry.", "A limit is the Fermi level at which the first of these native defects costs nothing, and says nothing of whether a dopant dissolves or is shallow.", "The remaining notes are on the crystal's structure and ground state.", "The ground state's two gaps alone don't show whether spin–orbit coupling has inverted the bands.", "r²SCAN+rVV10 puts Cu's and Ag's filled d levels too high, so such a compound's gap is typically 0.6 to 1.1 eV too narrow, and can close.", "With spin–orbit coupling a gap in r²SCAN+rVV10 is usually too narrow, unless the bands are inverted, so it needn't be nearer the real one than the gap without."], "caution": "Some of these results are doubtful; see the notes after them.", "structure": {"cell": {"a": 8.758, "b": 7.67, "c": 7.291}, "sites": [["Cu", "2a", 0, 0.1577, 0], ["Hg", "4b", 0.2475, 0.3282, 0.4918], ["Al", "2a", 0, 0.8324, 0.4999], ["Te", "2a", 0, 0.1446, 0.6475], ["Te", "2a", 0, 0.8524, 0.1398], ["Te", "4b", 0.244, 0.3191, 0.1053]], "relaxed_in": "r²SCAN+rVV10", "starting_structure": "a calculated one from the Alexandria database"}, "values": {"host_band_gap_eV": 1.01, "p_type_limit_above_valence_band_eV": 0.06, "n_type_limit_below_conduction_band_eV": 0.4, "growth_for_these_limits": "the best for each doping"}, "ground_state": {"method": "r²SCAN+rVV10", "program": "our DFT code", "energy_above_hull_meV_per_atom": 7, "magnetic_order": "none"}, "notes_on_the_results": {"notes": ["Aligned by the mean electrostatic potential, HSE06's valence-band top lies 0.31 eV below r²SCAN+rVV10's, and its conduction-band bottom 0.18 eV above r²SCAN+rVV10's, whose gap is 0.52 eV with the supercell's settings. These values leave out spin–orbit coupling, which narrows the ground state's gap by 0.19 eV. The chemical potentials are bounded by the crystal's competing phases, calculated in our DFT code with r²SCAN+rVV10 at 0 K. Any lower form of its own formula is ignored. These energies put the crystal 7 meV per atom above its competing phases of other formulas, which is within the functional's error, so it is taken as level with them, which narrows the chemical potentials' range or fixes them.", "p-type limit: 0.06 eV, counted from the valence-band top into the gap. With the Fermi level there, Hg on Cu (+) costs nothing. By HSE06's edges that is too near the edge to tell whether p-type doping is hindered. This is with chemical potentials, counted from the elements at 0 K, of −0.14 eV for Cu, −0.32 eV for Hg, −1.45 eV for Al and 0.00 eV for Te, in equilibrium with elemental Te, solid HgTe from the Materials Project, solid CuAlTe₂ from the Materials Project and solid CuTe from the Materials Project.", "In that growth, with the Fermi level at the valence-band top, the formation energies, in the order in which the donors would pin it, are −0.06 eV for Hg on Cu (+), 0.10 eV for Al on Hg (+), 0.29 eV for Al on Cu (2+), 0.46 eV for interstitial Cu (+), 1.00 eV for interstitial Hg (2+), 1.24 eV for Te on Hg (2+), 1.94 eV for Te on Cu (3+), 1.95 eV for interstitial Al (3+), 1.38 eV for Hg on Te (2+), 1.89 eV for the Te vacancy (2+), 1.03 eV for Te on Al (+), 1.07 eV for Te on Cu (+), 1.09 eV for interstitial Hg (+, spin 1/2), 2.21 eV for interstitial Al (2+, spin 1/2), 1.21 eV for Te on Hg (+, spin 1/2), 1.83 eV for Hg on Te (+, spin 1/2), 5.68 eV for Al on Te (3+), 2.08 eV for interstitial Al (+), 3.13 eV for Cu on Te (+) and 3.93 eV for Al on Te (+). Where a defect costs more at a greater charge, by these energies it never takes that charge with the Fermi level in the gap. Hg on Cu (+) has 4 Te at 2.79 to 2.85 Å, where Cu had 4 Te at 2.55 to 2.59 Å.", "n-type limit: 0.40 eV, counted from the conduction-band bottom into the gap. With the Fermi level there, the Cu vacancy (−) and Cu on Hg (−) cost nothing. This is with chemical potentials, counted from the elements at 0 K, of 0.00 eV for Cu, −0.04 eV for Hg, −1.03 eV for Al and −0.28 eV for Te, in equilibrium with elemental Cu, solid HgTe from the Materials Project and solid CuAlTe₂ from the Materials Project.", "In that growth, with the Fermi level at the conduction-band bottom, the formation energies, in the order in which the acceptors would pin it, are −0.40 eV for the Cu vacancy (−), −0.40 eV for Cu on Hg (−), −0.29 eV for Hg on Al (−), −0.50 eV for Cu on Al (2−), −0.35 eV for the Hg vacancy (2−), −0.06 eV for the Al vacancy (3−), 0.17 eV for Cu on Al (−, spin 1/2), 0.49 eV for the Al vacancy (2−, spin 1/2), 0.55 eV for the Te vacancy (2−), 1.18 eV for Hg on Te (2−), 1.99 eV for Cu on Te (3−), 2.19 eV for Hg on Te (3−, spin 1/2), 3.12 eV for Hg on Te (4−), 1.80 eV for interstitial Te (2−), 1.82 eV for Cu on Te (2−, spin 1/2), 3.29 eV for Al on Te (3−), 2.50 eV for Al on Te (2−, spin 1/2), 1.25 eV for Hg on Te (−, spin 1/2), 1.39 eV for the Te vacancy (−, spin 1/2), 1.62 eV for Cu on Te (−), 2.16 eV for Al on Te (−) and 2.37 eV for interstitial Te (−, spin 1/2). Where a defect costs more at a greater charge, by these energies it never takes that charge with the Fermi level in the gap. Around the Cu vacancy (−), its 4 nearest Te (at first 2.55 to 2.59 Å away) move about 0.1 Å inwards.", "The Te vacancy (+), Te on Cu (2+), Te on Hg (4+), Te on Hg (3+), Te on Al (3+), Te on Al (2+), Cu on Te (3+), Cu on Te (2+), Hg on Te (4+), Hg on Te (3+), Al on Te (5+), Al on Te (2+) and Al on Te (4+) are left out, since each doesn't hold that charge here, and takes electrons from the valence band or from distant atoms. Whether a defect holds a charge was tested only in PBEsol or r²SCAN, so a state that is left out might be held with the Fermi level between r²SCAN's band edge and HSE06's. The p-type limit lies beyond r²SCAN's own band edge, so such a state could pin the Fermi level sooner. A hole or an electron in a wide orbital that is made of a band's own states is taken to move with that band's edge from r²SCAN to HSE06. The formation energies above include that change, which is 0.31 eV for interstitial Al (2+, spin 1/2), 0.63 eV for Cu on Te (+), 0.63 eV for Al on Te (+), 1.89 eV for Al on Te (3+), 0.31 eV for the Te vacancy (−, spin 1/2), 0.31 eV for the Al vacancy (2−, spin 1/2), 0.31 eV for interstitial Te (−, spin 1/2), 0.31 eV for Cu on Al (−, spin 1/2), 0.36 eV for Hg on Te (4−), 0.18 eV for Hg on Te (3−, spin 1/2) and 0.36 eV for Al on Te (3−)."]}, "run_times": {"this_property": ["Our DFT code, r²SCAN single point, 2 runs (16 atoms): 10 s (24 k-points) and 51 s (96 k-points) on 4 vCPUs.", "Our DFT code, r²SCAN single point with band energies, 2 runs (16 atoms): 12 s (54 k-points, bands at 4 k-points) and 19 s (48 k-points, bands at 74 k-points) on 16 vCPUs (Intel Xeon).", "Our DFT code, r²SCAN single point with band energies (16 atoms, 48 k-points, bands at 4 k-points): 52 s on 4 vCPUs (Intel Xeon Platinum 8488C).", "Our DFT code, HSE06 single point with band energies (16 atoms, 36 k-points, bands at 1 k-point): 3.7 min on 32 vCPUs (Intel Xeon).", "Our DFT code, HSE06 single point (16 atoms, 36 k-points): 1.9 min on 32 vCPUs (Intel Xeon).", "Our DFT code, r²SCAN DFPT permittivity and Born charges with their ground state (16 atoms, 3×3×3 k-mesh): 8.8 min on 16 vCPUs (AMD EPYC).", "Our DFT code, r²SCAN DFPT Γ-point phonons with their ground state (16 atoms, 3×3×3 k-mesh): 1.7 h on 16 vCPUs (AMD EPYC).", "pydefect, finite-size charge corrections, 174 runs: 2 to 6 s each on 4 vCPUs, summing to 6.7 min.", "Its runs, timed or not, include those on the perfect crystal, and any on an element, but not those behind its hull of competing phases."]}}